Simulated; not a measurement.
{"material": "amorphous Si₆₀C₂₇N₁₃ at 2.200 g/cm³", "nominal_atomic_percent": {"C": 27.0, "N": 13.0, "Si": 60.0}, "how_its_cells_were_made": "Learned potentials (NEPs) cooled 6 melts of about 100 atoms (starting temperature 3100 to 3400 K) at 7.4 to 120 K/ps, at the stated density. Of several coolings of each, the amorphous one of lowest energy was annealed by the learned potential PET-MAD. The amorphous ones were 1 from NEP89 and 5 from the NEP fitted to PBEsol. VASP, in r²SCAN+rVV10 without spin, then relaxed each glass's atoms at 0 K. Springs hindered gas molecules from forming while it was hot. The density is an input. So fast a quench leaves far more dangling bonds than a real film has, and the composition may really crystallise or unmix.", "remarks": ["Some of these results are doubtful; see the notes after them."], "cells": 3, "density": {"method": "It's an input.", "g_per_cm3": 2.2}, "pressure": {"method": "The static pressure at that density, in r²SCAN+rVV10 by our DFT code.", "known_error": "It was within 1.5 GPa of VASP's in 19 films. It depends on the quench, and isn't a prediction of a deposited film's stress.", "gpa": -6.4}, "thermal_conductivity": {"method": "Calculated by the harmonic theory of Allen and Feldman, in r²SCAN+rVV10 without spin, by our plane-wave PAW DFT code. That relaxed each cell's atoms again at its volume, to 0.003 eV/Å, and found its force constants by perturbation theory, at 500 eV and the k-point (¼, ¼, ¼). They were interpolated to 4×4×4 wavevectors, with the long-ranged forces of the Born charges. Those forces are left out in cells 1 and 2, where the filled and empty levels at that k-point, which may be a defect's, lie within 0.5 eV, and the levels there are smeared by 0.05 eV. A mode's diffusivity sums its couplings to the others by the heat flux, and we gave that sum's delta function a Gaussian's standard deviation of 1.3 to 1.4 meV, which is four spacings of the lower half of the modes. The modes have Bose–Einstein statistics, and the structure is frozen at every temperature. Anharmonicity, the long free paths of sound waves, any electrons' heat and a film's interfaces are left out.", "known_error": "It failed its check, and can read far too low. For 17 films of silicon nitride, silicon and carbon at room temperature, it gave a median 0.7 of the measured value, and 0.4 to 1.0 for eight in ten. It told them apart no better than one constant does. Hydrogenated silicon came out at a third of the measured value, and a bulk diamond-like carbon at under a tenth. Three carbon films read 0.8 to 1.5 at room temperature, and 0.4 to 0.9 at 100 K.", "numerical_tests": "In tests on ten networks' cells, more k-points moved the value at 300 K by 1% or less, and the Born charges' forces by up to 3%. Twice the atoms raised silicon's by 11%. VASP's force constants, with our own sum, agreed within about 1% in one cell.", "cautions": ["Some of these results are doubtful; see the notes after them."], "at_300_k_w_per_m_k": 0.757, "its_standard_error_over_the_cells": 0.01, "by_cell_at_300_k_w_per_m_k": {"1": 0.735, "2": 0.756, "3": 0.782}, "thermal_diffusivity_at_300_k_mm2_per_s": 0.455, "by_temperature_w_per_m_k": {"100 K": 0.369, "150 K": 0.535, "200 K": 0.642, "250 K": 0.711, "300 K": 0.757, "400 K": 0.813, "500 K": 0.842, "600 K": 0.86}, "notes_on_the_results": {"cautions": ["In every cell, halving or doubling the Gaussian changes the value at 100 K by 12 to 17%."]}}, "minimum_thermal_conductivity": {"method": "Cahill and Pohl's formula, for comparison, with the speeds of sound from Voigt's averages of VASP's r²SCAN+rVV10 elastic constants. For those a learned potential proposed how the ions follow a strain.", "known_error": "For 17 films, the value at 300 K was a median 0.75 of the measured one, and 0.55 to 1.5 for eight in ten. It told them apart no better than one constant does.", "longitudinal_and_transverse_speeds_km_per_s": [7.95, 5.02], "at_300_k_w_per_m_k": 1.2, "at_high_temperature_w_per_m_k": 1.5}, "thermodynamics": {"method": "Our harmonic sums over the same r²SCAN+rVV10 modes of our DFT code, at constant volume.", "known_error": "They weren't checked against measurements. They leave out anharmonicity, expansion, the glass transition and the configurational entropy.", "heat_capacity_j_per_g_k": {"100 K": 0.23, "150 K": 0.403, "200 K": 0.549, "250 K": 0.666, "300 K": 0.757, "400 K": 0.881, "500 K": 0.957, "600 K": 1.0}, "vibrational_entropy_at_300_k_j_per_k_and_mole_of_atoms": 14.0, "zero_point_energy_mev_per_atom": 87.8}, "vibrations": {"method": "Our sums over the same harmonic r²SCAN+rVV10 modes and Allen–Feldman diffusivities of our DFT code, with the cells pooled. A participation ratio is 1 where all atoms share a mode's energy equally.", "known_error": "They weren't checked against measurements. In four cells of various glasses, VASP's wavenumbers agreed within about 5 cm⁻¹ (root mean square). So small a cell describes the lowest band poorly, and overstates a localised mode's participation ratio.", "columns": ["per cent of the modes", "their mean diffusivity in mm²/s", "per cent of the conductivity at 300 K", "their mean participation ratio at Γ", "per cent of the infrared intensity at Γ, by the Born charges of cell 3"], "by_wavenumber_per_cm": {"0 to 100": [2.1, 2.007, 13.9, 0.14, 0.2], "100 to 200": [11.8, 0.725, 27.1, 0.34, 1.3], "200 to 300": [16.6, 0.543, 26.5, 0.43, 2.4], "300 to 400": [16.8, 0.431, 19.1, 0.44, 3.5], "400 to 500": [13.0, 0.272, 8.2, 0.36, 3.0], "500 to 600": [9.3, 0.135, 2.4, 0.24, 4.8], "600 to 700": [8.0, 0.081, 1.0, 0.13, 23.7], "700 to 800": [9.2, 0.092, 1.1, 0.13, 30.9], "800 to 900": [8.3, 0.07, 0.6, 0.11, 20.0], "900 to 1000": [3.4, 0.033, 0.1, 0.05, 8.0], "1000 to 1100": [0.6, 0.007, 0.0, 0.02, 2.3], "1200 to 1300": [0.2, 0.0, 0.0, 0.03, 0.0], "1300 to 1400": [0.2, 0.0, 0.0, 0.02, 0.0], "1400 to 1500": [0.2, 0.001, 0.0, 0.02, 0.0], "2000 to 2100": [0.1, 0.0, 0.0, 0.02, 0.0], "2200 to 2300": [0.1, 0.0, 0.0, 0.02, 0.0]}}, "notes_on_the_results": {"remarks": ["At this density 3 of the 6 melts ended with a large hole, or with no network that runs through the cell in all three directions, and are left out.", "The cells that count have small voids, as 4% of their volume lies over 2.5 Å from any atom."]}, "run_times": ["r²SCAN+rVV10 relaxation, perturbation theory and Allen–Feldman sums in our DFT code, 2 runs (101 to 102 atoms): 551 to 633 s each on 16 vCPUs (AMD EPYC).", "r²SCAN+rVV10 relaxation, perturbation theory with a field and Allen–Feldman sums in our DFT code (98 atoms): 804 s on 16 vCPUs (AMD EPYC)."]}